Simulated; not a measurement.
{"material": "amorphous SiO₂/largely crystalline HfO₂ with an oxide layer of 50% La and 50% Pa", "family": "dipole layers between amorphous silica and largely crystalline hafnia", "design": {"dopant": "La", "codopant": "Pa", "share": 50}, "added_cations_1e14_per_cm2": {"La": 3.63, "Pa": 3.63}, "method": "Learned potentials made this structure. NEP89 quenched the two films, and PET-MAD relaxed them, and then, with every mass set to 25 u, melted the middle of the stack at 5000 K, held it at 3200 K for 4.5 ps, cooled it to 1400 K in 9 ps and then to 100 K, and relaxed it. r²SCAN at 500 eV (PAW, Γ point, dipole correction) then relaxed it for up to 12 steps, towards 0.12 eV/Å. Atoms tagged 0 stayed where the potentials put them, and those tagged 2 moved as one body. The undoped stacks' and crystalline oxides' values were calculated beforehand in the DFT code, with the same PAW files. A threshold shift is the vacuum step of a blank, which is the same stack with a layer of HfO₂, less this stack's.", "check_against_measurements": "This method missed its check: for six elements, differences between mean shifts were 0.32 V off, where 0.25 was allowed and predicting no change gives 0.44. That supports a large change's direction, and not its size. The other quantities are unchecked. No measured shift was compared for Pa.", "limits": "There is no silicon channel, gate metal or fixed charge, and the layer was put at the interface by hand. The potentials have no explicit long-range electrostatics. PET-MAD's energies favour large dipoles more than r²SCAN's do, so it probably exaggerates differences between layers. The slab's free faces can set its gap. The melt's height is fixed by an assumed volume for each oxide, which the added thickness mostly repeats.", "note": "This is one small glass. Its step scatters from glass to glass by 0.6 to 1.2 V, depending on the layer, so only the mean of many is a prediction. A state's shares are as the DFT code divides it among the atoms, and another division would give other shares.", "zero_of_the_shifts": "The blank only adds HfO₂ to HfO₂, which should shift nothing, yet its vacuum step lies 0.26 ± 0.05 V from that of the stack with no layer, for an unknown cause. So the zero of these shifts is unsure by about that much, and those from the blank were mostly more negative than the measured ones.", "threshold_shift_of_all_cells_V": {"mean": -0.387, "standard_error": 0.07, "cells": 128, "mean_from_the_stack_with_no_layer": -0.122}, "r2SCAN": {"vacuum_step_hafnia_less_silica_eV": -1.115, "slab_gap_eV": 3.197, "highest_filled_state_shares": {"Si": 0.0, "O": 0.94, "Hf": 0.03, "Pa": 0.03, "La": 0.01}, "lowest_empty_state_shares": {"Si": 0.0, "O": 0.1, "Hf": 0.01, "Pa": 0.88, "La": 0.0}, "threshold_shift_V": -0.907, "largest_force_left_eV_per_angstrom": 0.085, "dopants": {"La": {"effective_coordination_number": 6.0, "oxygen_bond_angstrom": 2.471, "share_of_its_oxygens_on_Si": 0.58, "share_of_its_oxygens_on_Hf": 0.29}, "Pa": {"effective_coordination_number": 5.21, "oxygen_bond_angstrom": 2.179, "share_of_its_oxygens_on_Si": 0.24, "share_of_its_oxygens_on_Hf": 0.52}}, "Si_O_Si_bridges": 42, "oxygens_on_one_Si": 12, "O_O_bonds": 0}, "structure_from_the_learned_potentials": {"cell_angstrom": [10.5, 10.5, 30.0], "elements": "Si O Si O Si O Si Si O O O Si O Si O O O Si O O O O Si O Si O O O O Si O O O O O O Si Si Si Si Si O O O O O Si O O O O O O O O O Si O O O Si Si O O O Si O Si O O Si Si O O Hf Hf O O Hf O Hf O O O O Hf Hf O Hf O Hf O O Hf O O O O O Hf O Hf O O O O Hf O O O O Hf O O Hf O O Hf Hf O O Hf O Hf Hf O Hf O O O Hf O O O Hf O O O O O O Hf Hf O Pa O O O O O O Pa Pa O O Pa O La O O O O O O La La O La", "tags": "010100001111110111111101100110010010111010000111100000100001010011010010121221122121122112221112211121211111221211112211122212121221221222121222111111111111111111111111", "positions_angstrom": [[3.743, 9.258, 7.423], [4.331, 0.224, 10.164], [0.996, 9.025, 6.582], [1.657, 10.417, 10.114], [5.669, 6.847, 7.589], [3.729, 0.395, 7.637], [1.188, 6.043, 6.262], [9.689, 3.949, 6.031], [10.097, 6.557, 15.057], [3.115, 8.662, 11.386], [8.673, 10.201, 12.37], [8.74, 0.974, 9.436], [1.99, 6.26, 11.419], [0.795, 5.161, 11.526], [6.398, 7.084, 9.014], [7.98, 5.6, 13.815], [7.472, 8.376, 17.202], [6.699, 5.547, 12.758], [0.242, 4.652, 10.092], [6.32, 9.008, 12.647], [5.771, 2.201, 11.101], [7.435, 1.879, 13.08], [3.985, 4.706, 6.384], [10.229, 1.528, 13.089], [8.837, 9.275, 17.263], [5.349, 4.508, 5.458], [6.988, 3.467, 7.292], [8.789, 1.835, 10.796], [10.019, 8.1, 17.375], [10.188, 5.199, 8.697], [9.614, 4.097, 7.658], [0.504, 8.236, 10.718], [8.946, 6.193, 8.981], [3.477, 3.138, 6.622], [1.345, 3.896, 12.297], [4.702, 2.614, 8.704], [5.951, 2.472, 12.689], [9.359, 6.477, 13.648], [4.457, 1.885, 10.214], [4.295, 1.884, 7.319], [8.798, 1.335, 12.36], [2.595, 9.152, 6.274], [4.532, 5.652, 7.634], [8.241, 4.316, 5.326], [0.747, 9.041, 8.192], [3.144, 2.325, 11.029], [1.701, 7.82, 11.746], [8.03, 8.063, 10.797], [10.104, 5.879, 12.352], [8.18, 1.117, 6.287], [0.695, 7.567, 5.915], [9.844, 1.242, 8.297], [0.072, 10.287, 6.094], [0.232, 5.026, 5.445], [9.35, 10.007, 9.829], [2.716, 5.594, 5.859], [6.854, 4.629, 6.14], [5.634, 1.477, 6.507], [7.288, 1.22, 8.698], [4.594, 2.186, 13.536], [9.772, 1.103, 6.645], [7.829, 8.807, 12.236], [5.046, 8.304, 7.087], [3.22, 8.6, 8.816], [7.195, 5.71, 11.191], [7.682, 6.719, 9.969], [6.85, 6.189, 6.65], [0.367, 9.468, 9.681], [0.929, 5.877, 7.873], [10.278, 2.436, 5.847], [3.128, 9.659, 10.086], [7.044, 1.832, 7.202], [6.87, 1.285, 20.927], [3.027, 3.056, 22.662], [5.426, 1.391, 19.466], [1.778, 6.548, 24.248], [5.881, 4.803, 24.672], [6.873, 4.723, 20.626], [2.742, 10.046, 20.523], [0.631, 4.799, 24.674], [1.778, 3.05, 24.248], [1.681, 8.249, 20.814], [8.276, 3.05, 22.662], [6.896, 8.242, 20.562], [1.451, 8.211, 13.254], [9.69, 8.298, 23.144], [7.028, 3.051, 24.249], [9.15, 10.004, 18.776], [2.85, 3.142, 20.565], [0.634, 8.299, 24.668], [4.44, 8.302, 23.144], [5.555, 10.052, 22.858], [9.422, 1.162, 20.878], [1.639, 3.252, 16.757], [6.746, 2.863, 18.917], [0.633, 1.301, 24.671], [8.275, 6.554, 22.662], [1.659, 8.884, 15.996], [1.66, 1.344, 20.65], [7.95, 6.447, 20.561], [3.074, 4.804, 24.62], [0.185, 8.245, 19.39], [0.304, 6.547, 22.858], [9.498, 3.031, 19.093], [4.29, 6.33, 19.084], [9.396, 4.744, 21.027], [7.951, 10.056, 20.537], [9.404, 8.371, 20.969], [0.306, 3.051, 22.858], [3.025, 10.05, 22.66], [2.854, 4.961, 16.934], [9.691, 4.799, 23.145], [1.642, 4.87, 20.711], [4.157, 1.308, 21.054], [5.573, 4.665, 18.915], [3.294, 6.65, 14.992], [8.325, 1.304, 24.62], [1.777, 10.049, 24.245], [0.175, 4.75, 19.304], [1.272, 9.948, 18.995], [9.394, 6.408, 19.141], [9.691, 1.301, 23.144], [5.883, 1.301, 24.674], [7.027, 6.552, 24.247], [8.059, 2.995, 20.529], [3.075, 8.301, 24.619], [2.895, 6.525, 20.538], [3.075, 1.303, 24.613], [6.832, 6.392, 18.769], [8.322, 4.802, 24.617], [4.44, 4.802, 23.145], [4.139, 4.791, 21.064], [8.326, 8.301, 24.62], [8.275, 10.052, 22.663], [0.281, 1.342, 19.151], [5.554, 3.051, 22.86], [3.026, 6.551, 22.662], [5.884, 8.304, 24.671], [3.818, 8.204, 17.43], [0.302, 10.05, 22.858], [4.182, 8.397, 20.803], [4.443, 1.301, 23.142], [7.029, 10.051, 24.249], [5.554, 6.553, 22.857], [2.011, 6.867, 16.545], [6.108, 4.061, 12.98], [2.097, 3.402, 14.789], [6.488, 10.197, 18.98], [5.522, 6.419, 13.406], [8.791, 7.98, 13.31], [0.862, 1.38, 17.13], [2.203, 2.162, 13.042], [5.433, 8.257, 18.774], [9.081, 10.219, 16.023], [0.152, 4.733, 17.205], [2.974, 0.064, 16.628], [4.224, 3.07, 19.102], [4.507, 4.523, 15.159], [4.468, 9.958, 15.479], [1.48, 6.67, 18.83], [3.42, 2.086, 16.67], [2.165, 0.496, 14.236], [5.9, 4.79, 16.912], [3.926, 10.478, 18.848], [8.428, 6.16, 16.872], [4.363, 8.466, 13.682], [1.523, 3.124, 18.904], [0.004, 9.787, 14.327]]}, "structure_after_r2SCAN": {"cell_angstrom": [10.5, 10.5, 30.0], "elements": "Si O Si O Si O Si Si O O O Si O Si O O O Si O O O O Si O Si O O O O Si O O O O O O Si Si Si Si Si O O O O O Si O O O O O O O O O Si O O O Si Si O O O Si O Si O O Si Si O O Hf Hf O O Hf O Hf O O O O Hf Hf O Hf O Hf O O Hf O O O O O Hf O Hf O O O O Hf O O O O Hf O O Hf O O Hf Hf O O Hf O Hf Hf O Hf O O O Hf O O O Hf O O O O O O Hf Hf O Pa O O O O O O Pa Pa O O Pa O La O O O O O O La La O La", "tags": "010100001111110111111101100110010010111010000111100000100001010011010010121221122121122112221112211121211111221211112211122212121221221222121222111111111111111111111111", "positions_angstrom": [[3.743, 9.258, 7.423], [4.31, 0.187, 10.165], [0.996, 9.025, 6.582], [1.636, 10.354, 10.181], [5.669, 6.847, 7.589], [3.729, 0.395, 7.637], [1.188, 6.043, 6.262], [9.689, 3.949, 6.031], [10.249, 6.274, 14.947], [3.136, 8.555, 11.352], [8.785, 10.054, 12.368], [8.742, 0.926, 9.424], [2.062, 6.11, 11.318], [0.852, 5.025, 11.453], [6.398, 7.084, 9.014], [8.103, 5.405, 13.735], [7.569, 7.992, 17.069], [6.804, 5.38, 12.703], [0.277, 4.545, 10.025], [6.4, 8.906, 12.705], [5.846, 2.074, 11.039], [7.474, 1.678, 13.066], [3.985, 4.706, 6.384], [10.302, 1.399, 13.068], [8.919, 8.911, 17.12], [5.349, 4.508, 5.458], [6.988, 3.467, 7.292], [8.833, 1.736, 10.813], [10.139, 7.773, 17.198], [10.188, 5.199, 8.697], [9.614, 4.097, 7.658], [0.537, 8.113, 10.651], [8.946, 6.193, 8.981], [3.477, 3.138, 6.622], [1.302, 3.746, 12.266], [4.702, 2.614, 8.704], [6.023, 2.307, 12.63], [9.463, 6.311, 13.566], [4.491, 1.847, 10.19], [4.295, 1.884, 7.319], [8.861, 1.188, 12.36], [2.595, 9.152, 6.274], [4.532, 5.652, 7.634], [8.241, 4.316, 5.326], [0.747, 9.041, 8.192], [3.196, 2.333, 10.997], [1.737, 7.664, 11.664], [8.056, 7.986, 10.817], [10.156, 5.802, 12.212], [8.18, 1.117, 6.287], [0.695, 7.567, 5.915], [9.844, 1.242, 8.297], [0.072, 10.287, 6.094], [0.232, 5.026, 5.445], [9.338, 9.942, 9.786], [2.716, 5.594, 5.859], [6.854, 4.629, 6.14], [5.634, 1.477, 6.507], [7.288, 1.22, 8.698], [4.647, 2.064, 13.451], [9.772, 1.103, 6.645], [7.896, 8.686, 12.274], [5.046, 8.304, 7.087], [3.22, 8.6, 8.816], [7.23, 5.604, 11.133], [7.682, 6.676, 9.959], [6.85, 6.189, 6.65], [0.358, 9.402, 9.69], [0.929, 5.877, 7.873], [10.278, 2.436, 5.847], [3.117, 9.614, 10.103], [7.044, 1.832, 7.202], [6.98, 0.925, 20.754], [3.126, 2.67, 22.478], [5.558, 1.02, 19.29], [1.877, 6.162, 24.064], [5.98, 4.417, 24.488], [6.992, 4.347, 20.431], [2.861, 9.683, 20.341], [0.73, 4.413, 24.49], [1.877, 2.665, 24.064], [1.778, 7.892, 20.652], [8.375, 2.664, 22.478], [6.991, 7.867, 20.385], [1.467, 7.992, 13.177], [9.789, 7.912, 22.96], [7.127, 2.665, 24.065], [9.259, 9.624, 18.627], [2.976, 2.784, 20.389], [0.732, 7.913, 24.484], [4.539, 7.917, 22.96], [5.654, 9.666, 22.674], [9.535, 0.784, 20.69], [1.795, 2.952, 16.63], [6.88, 2.484, 18.726], [0.732, 0.915, 24.487], [8.374, 6.168, 22.478], [1.791, 8.623, 15.833], [1.775, 0.979, 20.466], [8.064, 6.085, 20.382], [3.173, 4.418, 24.436], [0.296, 7.894, 19.234], [0.403, 6.161, 22.674], [9.624, 2.668, 18.909], [4.45, 5.964, 18.94], [9.508, 4.372, 20.841], [8.044, 9.681, 20.372], [9.5, 7.988, 20.792], [0.405, 2.665, 22.674], [3.123, 9.664, 22.476], [2.998, 4.652, 16.801], [9.79, 4.413, 22.961], [1.759, 4.515, 20.542], [4.268, 0.917, 20.866], [5.722, 4.293, 18.724], [3.36, 6.343, 14.849], [8.424, 0.918, 24.436], [1.876, 9.663, 24.061], [0.296, 4.402, 19.148], [1.402, 9.594, 18.808], [9.511, 6.052, 18.963], [9.79, 0.915, 22.96], [5.981, 0.915, 24.49], [7.125, 6.166, 24.063], [8.177, 2.623, 20.34], [3.174, 7.915, 24.435], [3.011, 6.163, 20.357], [3.174, 0.917, 24.429], [6.939, 6.051, 18.612], [8.421, 4.416, 24.433], [4.539, 4.416, 22.961], [4.242, 4.418, 20.89], [8.425, 7.916, 24.436], [8.374, 9.666, 22.479], [0.394, 0.985, 18.994], [5.653, 2.665, 22.676], [3.124, 6.165, 22.478], [5.982, 7.918, 24.487], [3.81, 7.818, 17.321], [0.401, 9.664, 22.674], [4.294, 8.026, 20.59], [4.542, 0.915, 22.958], [7.128, 9.665, 24.065], [5.653, 6.167, 22.673], [2.094, 6.561, 16.406], [6.233, 3.89, 12.906], [2.211, 3.202, 14.655], [6.606, 9.814, 18.828], [5.647, 6.239, 13.384], [8.868, 7.824, 13.318], [1.01, 1.041, 16.948], [2.208, 2.005, 12.944], [5.55, 7.873, 18.61], [9.089, 9.916, 15.919], [0.297, 4.416, 17.045], [3.039, -0.235, 16.551], [4.362, 2.714, 18.941], [4.616, 4.248, 15.025], [4.565, 9.677, 15.423], [1.592, 6.321, 18.671], [3.52, 1.783, 16.528], [2.23, 0.331, 14.126], [6.115, 4.467, 16.735], [4.066, 10.096, 18.668], [8.551, 5.764, 16.704], [4.422, 8.242, 13.646], [1.642, 2.774, 18.746], [0.098, 9.603, 14.284]]}, "run_times": ["melt and quench of 2 cells with the learned potential PET-MAD, 64 runs (168 atoms): 1,933 to 6,230 s each on 4 vCPUs (AMD EPYC, Intel Xeon).", "r²SCAN relaxation, 128 runs (168 atoms): 371 to 2,107 s each on 16 vCPUs (AMD EPYC, Intel Xeon).", "HSE06 single point, 4 runs (168 atoms): 621 to 896 s each on 16 vCPUs (AMD EPYC, Intel Xeon)."]}